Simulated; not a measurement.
{"formula": "K4TlF5", "space_group": "Immm", "property": "band gap", "method": {"name": "HSE06, without phonons or spin–orbit coupling, but for the values that name the coupling", "program": "dft", "known_error": "In our tests on ten halides of Tl or Pb, HSE06 without spin–orbit coupling missed the measured gap by 0.3 eV on average, either way."}, "notes": ["The change that spin–orbit coupling makes to the gap is from HSE06 made self-consistent with it.", "In our tests on five halides of Tl or Pb, HSE06's gap with the coupling was 0.4 to 1.0 eV narrower than the measured one.", "Coordinates of k are in the reciprocal axes of the conventional cell."], "values": {"band_gap_eV": 4.6, "gap_type": "direct", "valence_top_at": "zone-boundary point k = (0.5, 0.5, 0.5)", "conduction_bottom_at": "zone-boundary point k = (0.5, 0.5, 0.5)", "least_direct_gap_eV": 4.6, "band_gap_with_spin_orbit_eV": 4.32, "least_direct_gap_with_spin_orbit_eV": 4.32}, "structure": {"cell": {"a": 3.786, "b": 5.372, "c": 19.069}, "sites": [["K", "4i", 0, 0, 0.2026], ["K", "4i", 0, 0, 0.399], ["Tl", "2a", 0, 0, 0], ["F", "2d", 0.5, 0, 0.5], ["F", "4j", 0.5, 0, 0.1065], ["F", "4j", 0.5, 0, 0.3011]], "relaxed_in": "r²SCAN", "starting_structure": "a calculated one, made by putting other elements into a structure from the Materials Project or the Crystallography Open Database and relaxing it with the learned potential PET-OMat"}, "ground_state": {"method": "r²SCAN", "program": "dft", "energy_above_hull_meV_per_atom": 12, "band_gap_eV": 3.94, "band_gap_with_spin_orbit_eV": 3.64, "magnetic_order": "none"}, "notes_on_the_results": {"notes": ["The valence bands are as high at the zone-boundary point k = (0.5, 0.5, 0), to within 0.01 eV."]}, "run_times": {"this_property": ["HSE06 single point with band energies, 2 runs (10 atoms, 25 k-points): 12 s (bands at 3 k-points) and 15 s (bands at 6 k-points) on 16 vCPUs (Intel Xeon).", "HSE06+SOC single point with band energies (10 atoms, 25 k-points, bands at 3 k-points): 64 s on 16 vCPUs (Intel Xeon).", "Together these used 24 vCPU-minutes."]}}